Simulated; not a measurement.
{"formula": "ZnTiN2", "space_group": "P3m1", "property": "piezoelectric response", "method": {"name": "r²SCAN, from the Berry phases and stresses of strained cells, the Born charges and the vibrations at Γ, at 0 K", "program": "dft", "known_error": "In our tests of r²SCAN on three crystals like wurtzite, d₃₃ was 2 to 20% from the measured one, and a soft crystal's coefficients, or those whose electrons' and atoms' parts largely cancel, can be much further off."}, "notes": ["The coefficients are the independent ones of one domain, in Voigt's notation, with x along a and y in the plane of a and b. e is for a held strain, and d for a free crystal. Both change sign in the inverted crystal.", "The remaining notes are on the crystal's structure and ground state.", "The gap in r²SCAN is typically 20 to 30% too narrow, by our tests."], "structure": {"cell": {"a": 3.065, "c": 5.201}, "sites": [["Zn", "1a", 0, 0, 0], ["Ti", "1b", "1/3", "2/3", 0.4513], ["N", "1a", 0, 0, 0.6289], ["N", "1c", "2/3", "1/3", 0.205]], "relaxed_in": "r²SCAN", "starting_structure": "a calculated one from the Alexandria database"}, "values": {"largest_longitudinal_e_C_per_m2": null, "largest_longitudinal_d_pC_per_N": null, "largest_shear_d_pC_per_N": null, "size_of_hydrostatic_d_pC_per_N": null, "largest_longitudinal_g_mV_m_per_N": null, "largest_thickness_coupling_k2_percent": null, "largest_shear_thickness_coupling_k2_percent": null, "largest_clamped_film_e31f_C_per_m2": null, "largest_harvesting_figure_GPa": null, "e_C_per_m2": null, "d_pC_per_N": null}, "ground_state": {"method": "r²SCAN", "program": "dft", "energy_above_hull_meV_per_atom": 44, "magnetic_order": "none"}, "notes_on_the_results": {"notes": ["No reliable coefficients were found. With the atoms free, the lowest eigenvalue of the elastic constants, which counts a shear's constant twice, is −79.4 GPa, and still −29.1 GPa with the vibrations and strains stiffened by their likely error, so in this method the structure is mechanically unstable. The lowest eigenvalue belongs to a strain in the proportions ε₅ = 0.4, ε₆ = 1, with x along a and y in the plane of a and b. What the strained cells gave in r²SCAN follows. Those numbers are for a cell that is held in this shape, and don't count as results. Elastic constants, with the atoms free and no field: C₁₁ = 237, C₁₂ = 294, C₁₃ = 110, C₃₃ = 439, C₄₄ = 45.8 and C₁₄ = −31.3 GPa. Piezoelectric stress coefficients, with x along a and y in the plane of a and b: e₁₅ = 5.58, e₂₂ = −20.65, e₃₁ = 0.49 and e₃₃ = −0.34 C/m².", "The remaining notes are on the crystal's structure and ground state.", "The crystal lies 44 meV per atom above another structure of this formula, one from the Materials Project in space group Pna2_1."]}, "run_times": {"this_property": ["r²SCAN DFPT Γ-point phonons, permittivity and Born charges with their ground state (4 atoms, 375 k-points, further k-points of its own for the field's response): 26 s on 4 vCPUs (Intel Xeon).", "r²SCAN DFPT Γ-point phonons with their ground state (4 atoms, 1,536 k-points): 11 s on 16 vCPUs (AMD EPYC).", "r²SCAN single point with Berry-phase polarisation, 5 runs (4 atoms, 847 k-points): 5 to 47 s each on 4 vCPUs, summing to 77 s.", "Together these used 9.8 vCPU-minutes."]}}